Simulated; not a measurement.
{"series": "Core levels after adsorption of compounds of Zn on amorphous InGaZnO₄ with 6.9 OH per nm²", "what_changes": "the ligands", "about": "These values are gathered from the members' own records, and the series may have further members that aren't given here. A pair of members is compared in the methods that have both. The methods disagree on it if two put it in opposite orders, each by more than any stated margin, and it's otherwise too close to tell if one is within that margin. Signs are counted likewise. A percentage is null where the mean size is within the margin. Agreement between methods doesn't show that they're right.", "quantities": [{"quantity": "Zn 2p3/2 binding energy from the clean face's vacuum level, in eV", "methods_and_checks": ["Plane-wave PAW DFT in VASP 6.6.1, as the difference of total energies with and without a core hole, corrected on a surface for the hole's periodic images. Each functional takes the same structure, which r²SCAN+rVV10 in our DFT code relaxed, mostly from a learned potential's proposal. Each element's binding energies are tied to one measured line, so the functionals' agreement on their size shows little, and it's their changes between members that test them. The runs have a frozen core, and on our test molecules r²SCAN's 2p shifts of Al, Si, P and S were on average 6 to 7% larger than all-electron PySCF's, by up to 0.6 eV, and some metals' were off by as large a share or more. A small shift whose initial- and final-state parts nearly cancel can be off by a larger one. A member with unlike atoms of an element gives the sort that its note names. Unless the quantity names an element, that atom can be of another element from one member to the next, as the one that binds comes first. Outside metals each face has its own zero, its vacuum level, so a change of binding energy between faces includes that of their potentials, and spectra wouldn't show it as it stands. Members can differ in their site and coverage, and their own records have the known errors."], "members": [{"member": "ZnCl2", "note": "2p3/2 of Zn in ZnCl2, bonded to 2 Cl, and to 2 O of the surface; its sort is unchecked against measurements", "r²SCAN": 1027.06, "HSE06": 1027.19, "PBEsol": 1026.88}, {"member": "ZnMe2", "note": "2p3/2 of Zn in ZnMe2, bonded to 2 C, and to O of the surface; its sort is unchecked against measurements", "r²SCAN": 1026.5, "HSE06": 1026.55, "PBEsol": 1026.38}, {"member": "ZnEt2", "note": "2p3/2 of Zn in ZnEt2, bonded to 2 C, and to O of the surface; its sort is unchecked against measurements", "r²SCAN": 1026.44, "HSE06": 1026.47, "PBEsol": 1026.33}], "agreement": {"margin": 0.1, "all methods": {"on_each_member's_sign": {"agree": 3, "disagree": 0}, "on_each_pair's_order": {"agree": 2, "disagree": 0, "too_close_to_tell": 1}}, "HSE06 against r²SCAN": {"on_each_member's_sign": {"agree": 3, "disagree": 0}, "on_each_pair's_order": {"agree": 2, "disagree": 0, "too_close_to_tell": 1}, "mean_difference": 0.07, "mean_absolute_difference_as_percent_of_the_mean_size": 0.0, "mean_absolute_difference_in_changes_between_members_as_percent_of_their_mean_size": 16.1}, "PBEsol against r²SCAN": {"on_each_member's_sign": {"agree": 3, "disagree": 0}, "on_each_pair's_order": {"agree": 2, "disagree": 0, "too_close_to_tell": 1}, "mean_difference": -0.137, "mean_absolute_difference_as_percent_of_the_mean_size": 0.0, "mean_absolute_difference_in_changes_between_members_as_percent_of_their_mean_size": 11.3}}}, {"quantity": "shift of the named atom's line from the free molecule's, in eV", "methods_and_checks": ["Plane-wave PAW DFT in VASP 6.6.1, as the difference of total energies with and without a core hole, corrected on a surface for the hole's periodic images. Each functional takes the same structure, which r²SCAN+rVV10 in our DFT code relaxed, mostly from a learned potential's proposal. Each element's binding energies are tied to one measured line, so the functionals' agreement on their size shows little, and it's their changes between members that test them. The runs have a frozen core, and on our test molecules r²SCAN's 2p shifts of Al, Si, P and S were on average 6 to 7% larger than all-electron PySCF's, by up to 0.6 eV, and some metals' were off by as large a share or more. A small shift whose initial- and final-state parts nearly cancel can be off by a larger one. A member with unlike atoms of an element gives the sort that its note names. Unless the quantity names an element, that atom can be of another element from one member to the next, as the one that binds comes first. Outside metals each face has its own zero, its vacuum level, so a change of binding energy between faces includes that of their potentials, and spectra wouldn't show it as it stands. Members can differ in their site and coverage, and their own records have the known errors."], "members": [{"member": "ZnCl2", "note": "2p3/2 of Zn in ZnCl2, bonded to 2 Cl, and to 2 O of the surface; counted from free ZnCl2's Zn bonded to 2 Cl; its sort is unchecked against measurements", "r²SCAN": -3.68, "HSE06": -3.63, "PBEsol": -3.76}, {"member": "ZnMe2", "note": "2p3/2 of Zn in ZnMe2, bonded to 2 C, and to O of the surface; counted from free ZnMe2's Zn bonded to 2 C; its sort is unchecked against measurements", "r²SCAN": -2.18, "HSE06": -2.14, "PBEsol": -2.27}, {"member": "ZnEt2", "note": "2p3/2 of Zn in ZnEt2, bonded to 2 C, and to O of the surface; counted from free ZnEt2's Zn bonded to 2 C; its sort is unchecked against measurements", "r²SCAN": -1.98, "HSE06": -1.94, "PBEsol": -2.04}], "agreement": {"margin": 0.1, "all methods": {"on_each_member's_sign": {"agree": 3, "disagree": 0}, "on_each_pair's_order": {"agree": 3, "disagree": 0}}, "HSE06 against r²SCAN": {"on_each_member's_sign": {"agree": 3, "disagree": 0}, "on_each_pair's_order": {"agree": 3, "disagree": 0}, "mean_difference": 0.0433, "mean_absolute_difference_as_percent_of_the_mean_size": 1.7, "mean_absolute_difference_in_changes_between_members_as_percent_of_their_mean_size": 0.6}, "PBEsol against r²SCAN": {"on_each_member's_sign": {"agree": 3, "disagree": 0}, "on_each_pair's_order": {"agree": 3, "disagree": 0}, "mean_difference": -0.0767, "mean_absolute_difference_as_percent_of_the_mean_size": 2.9, "mean_absolute_difference_in_changes_between_members_as_percent_of_their_mean_size": 1.8}}}, {"quantity": "shift from the substrate's own line, of a surface atom that the species has changed, in eV", "methods_and_checks": ["Plane-wave PAW DFT in VASP 6.6.1, as the difference of total energies with and without a core hole, corrected on a surface for the hole's periodic images. Each functional takes the same structure, which r²SCAN+rVV10 in our DFT code relaxed, mostly from a learned potential's proposal. Each element's binding energies are tied to one measured line, so the functionals' agreement on their size shows little, and it's their changes between members that test them. The runs have a frozen core, and on our test molecules r²SCAN's 2p shifts of Al, Si, P and S were on average 6 to 7% larger than all-electron PySCF's, by up to 0.6 eV, and some metals' were off by as large a share or more. A small shift whose initial- and final-state parts nearly cancel can be off by a larger one. A member with unlike atoms of an element gives the sort that its note names. Unless the quantity names an element, that atom can be of another element from one member to the next, as the one that binds comes first. Outside metals each face has its own zero, its vacuum level, so a change of binding energy between faces includes that of their potentials, and spectra wouldn't show it as it stands. Members can differ in their site and coverage, and their own records have the known errors."], "members": [{"member": "ZnCl2", "note": "2p3/2 of surface Zn bonded to 3 O, and to Cl of the species; its sort is unchecked against measurements", "r²SCAN": 0.69, "HSE06": 0.71, "PBEsol": 0.66}, {"member": "ZnMe2", "note": "1s of surface O bonded to H and Ga, and to Zn of the species; its sort is unchecked against measurements", "r²SCAN": 2.03, "HSE06": 2.05, "PBEsol": 1.9}, {"member": "ZnEt2", "note": "1s of surface O bonded to H and Ga, and to Zn of the species; its sort is unchecked against measurements", "r²SCAN": 2.17, "HSE06": 2.19, "PBEsol": 2.03}], "agreement": {"margin": 0.1, "all methods": {"on_each_member's_sign": {"agree": 3, "disagree": 0}, "on_each_pair's_order": {"agree": 3, "disagree": 0}}, "HSE06 against r²SCAN": {"on_each_member's_sign": {"agree": 3, "disagree": 0}, "on_each_pair's_order": {"agree": 3, "disagree": 0}, "mean_difference": 0.02, "mean_absolute_difference_as_percent_of_the_mean_size": 1.2, "mean_absolute_difference_in_changes_between_members_as_percent_of_their_mean_size": 0.0}, "PBEsol against r²SCAN": {"on_each_member's_sign": {"agree": 3, "disagree": 0}, "on_each_pair's_order": {"agree": 3, "disagree": 0}, "mean_difference": -0.1, "mean_absolute_difference_as_percent_of_the_mean_size": 6.1, "mean_absolute_difference_in_changes_between_members_as_percent_of_their_mean_size": 7.4}}}, {"quantity": "C 1s binding energy from the clean face's vacuum level, in eV", "methods_and_checks": ["Plane-wave PAW DFT in VASP 6.6.1, as the difference of total energies with and without a core hole, corrected on a surface for the hole's periodic images. Each functional takes the same structure, which r²SCAN+rVV10 in our DFT code relaxed, mostly from a learned potential's proposal. Each element's binding energies are tied to one measured line, so the functionals' agreement on their size shows little, and it's their changes between members that test them. The runs have a frozen core, and on our test molecules r²SCAN's 2p shifts of Al, Si, P and S were on average 6 to 7% larger than all-electron PySCF's, by up to 0.6 eV, and some metals' were off by as large a share or more. A small shift whose initial- and final-state parts nearly cancel can be off by a larger one. A member with unlike atoms of an element gives the sort that its note names. Unless the quantity names an element, that atom can be of another element from one member to the next, as the one that binds comes first. Outside metals each face has its own zero, its vacuum level, so a change of binding energy between faces includes that of their potentials, and spectra wouldn't show it as it stands. Members can differ in their site and coverage, and their own records have the known errors."], "members": [{"member": "ZnMe2", "note": "1s of C in ZnMe2, bonded to 3 H and Zn; its sort is unchecked against measurements", "r²SCAN": 288.07, "HSE06": 288.11, "PBEsol": 288.1}, {"member": "ZnEt2", "note": "1s of C in ZnEt2, bonded to 2 H, C and Zn; its sort is unchecked against measurements", "r²SCAN": 288.22, "HSE06": 288.27, "PBEsol": 288.29}], "agreement": {"margin": 0.1, "all methods": {"on_each_member's_sign": {"agree": 2, "disagree": 0}, "on_each_pair's_order": {"agree": 1, "disagree": 0}}, "HSE06 against r²SCAN": {"on_each_member's_sign": {"agree": 2, "disagree": 0}, "on_each_pair's_order": {"agree": 1, "disagree": 0}, "mean_difference": 0.045, "mean_absolute_difference_as_percent_of_the_mean_size": 0.0, "mean_absolute_difference_in_changes_between_members_as_percent_of_their_mean_size": 6.7}, "PBEsol against r²SCAN": {"on_each_member's_sign": {"agree": 2, "disagree": 0}, "on_each_pair's_order": {"agree": 1, "disagree": 0}, "mean_difference": 0.05, "mean_absolute_difference_as_percent_of_the_mean_size": 0.0, "mean_absolute_difference_in_changes_between_members_as_percent_of_their_mean_size": 26.7}}}]}